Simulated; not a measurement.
{"material": "amorphous SiO₂/largely crystalline HfO₂ with an oxide layer of 75% Nb and 25% Al", "family": "dipole layers between amorphous silica and largely crystalline hafnia", "design": {"dopant": "Nb", "codopant": "Al", "share": 25}, "added_cations_1e14_per_cm2": {"Al": 1.81, "Nb": 5.44}, "method": "Learned potentials made this structure. NEP89 quenched the two films, and PET-MAD relaxed them, and then, with every mass set to 25 u, melted the middle of the stack at 5000 K, held it at 3200 K for 4.5 ps, cooled it to 1400 K in 9 ps and then to 100 K, and relaxed it. r²SCAN at 500 eV (PAW, Γ point, dipole correction) then relaxed it for up to 12 steps, towards 0.12 eV/Å. Atoms tagged 0 stayed where the potentials put them, and those tagged 2 moved as one body. The undoped stacks' and crystalline oxides' values were calculated beforehand in the DFT code, with the same PAW files. A threshold shift is the vacuum step of a blank, which is the same stack with a layer of HfO₂, less this stack's.", "check_against_measurements": "This method missed its check: for six elements, differences between mean shifts were 0.32 V off, where 0.25 was allowed and predicting no change gives 0.44. That supports a large change's direction, and not its size. The other quantities are unchecked. Measured with Al alone, in other stacks: +40 mV for each 10¹⁴/cm² (Suarez-Segovia et al., IEEE Electron Device Letters), and +0.12 V for 0.56 nm of its oxide (Zheng et al., IEEE Transactions on Electron Devices, 2022). No measured shift was compared for Nb.", "limits": "There is no silicon channel, gate metal or fixed charge, and the layer was put at the interface by hand. The potentials have no explicit long-range electrostatics. PET-MAD's energies favour large dipoles more than r²SCAN's do, so it probably exaggerates differences between layers. The slab's free faces can set its gap. The melt's height is fixed by an assumed volume for each oxide, which the added thickness mostly repeats.", "note": "This is one small glass. Its step scatters from glass to glass by 0.6 to 1.2 V, depending on the layer, so only the mean of many is a prediction. A state's shares are as the DFT code divides it among the atoms, and another division would give other shares.", "zero_of_the_shifts": "The blank only adds HfO₂ to HfO₂, which should shift nothing, yet its vacuum step lies 0.26 ± 0.05 V from that of the stack with no layer, for an unknown cause. So the zero of these shifts is unsure by about that much, and those from the blank were mostly more negative than the measured ones. This layer's mean shift is negative from the blank and positive from the stack with no layer, so the calculation doesn't show which way it moves a threshold.", "threshold_shift_of_all_cells_V": {"mean": -0.023, "standard_error": 0.067, "cells": 127, "mean_from_the_stack_with_no_layer": 0.238}, "r2SCAN": {"vacuum_step_hafnia_less_silica_eV": -1.684, "slab_gap_eV": 3.417, "highest_filled_state_shares": {"O": 0.95, "Si": 0.0, "Hf": 0.02, "Al": 0.01, "Nb": 0.01}, "lowest_empty_state_shares": {"O": 0.31, "Si": 0.0, "Hf": 0.02, "Al": 0.01, "Nb": 0.66}, "threshold_shift_V": 0.708, "largest_force_left_eV_per_angstrom": 0.101, "dopants": {"Al": {"effective_coordination_number": 3.97, "oxygen_bond_angstrom": 1.762, "share_of_its_oxygens_on_Si": 0.25, "share_of_its_oxygens_on_Hf": 0.12}, "Nb": {"effective_coordination_number": 4.45, "oxygen_bond_angstrom": 1.898, "share_of_its_oxygens_on_Si": 0.14, "share_of_its_oxygens_on_Hf": 0.36}}, "Si_O_Si_bridges": 45, "oxygens_on_one_Si": 6, "O_O_bonds": 0}, "structure_from_the_learned_potentials": {"cell_angstrom": [10.5, 10.5, 30.0], "elements": "O O O O O O Si O Si Si Si O O O O O Si Si Si O O O O O O Si Si Si O O O Si O O O O Si O O O O Si O O O O Si Si O O Si Si O O Si O O O O O Si Si Si Si O O O Si O O O Si O O Hf O O Hf O Hf O O O Hf O Hf O O O O Hf O Hf Hf Hf Hf O O O O O O Hf O O O Hf O Hf O O O O Hf O O Hf Hf O O O Hf O O Hf O Hf O O O Hf Hf O O O Hf Hf O O O O Hf O O O O Al Nb Nb O O Nb O Nb Al Nb O O O O O Nb O O O O O O O O", "tags": "10111001101101000101001001100010000101111001000010001111001111100101010121112212222122111221211121121122211112112222121221122112211122122111222111111111111111111111111111", "positions_angstrom": [[7.776, 2.664, 9.958], [5.072, 6.774, 6.713], [5.78, 5.951, 10.071], [7.966, 4.46, 11.911], [4.962, 4.437, 16.643], [7.881, 7.636, 6.375], [1.552, 8.604, 6.718], [5.943, 8.463, 11.05], [4.215, 5.575, 10.03], [4.148, 9.952, 6.55], [8.479, 0.208, 11.913], [3.466, 6.812, 10.774], [2.979, 3.093, 6.62], [3.604, 2.255, 12.617], [3.766, 5.393, 8.442], [9.77, 1.144, 8.807], [4.413, 2.364, 6.851], [5.918, 9.222, 12.479], [8.202, 1.289, 9.211], [4.048, 4.246, 10.95], [1.189, 4.68, 8.202], [5.832, 3.13, 6.543], [2.004, 0.231, 12.409], [2.469, 7.542, 7.582], [9.342, 5.638, 5.654], [1.97, 6.83, 11.429], [3.518, 0.725, 12.103], [9.357, 4.074, 6.101], [6.7, 7.83, 8.567], [0.802, 9.751, 7.581], [1.078, 6.607, 10.097], [0.252, 5.694, 9.063], [4.373, 0.968, 6.003], [9.897, 6.681, 8.062], [2.63, 5.498, 6.119], [8.055, 6.93, 10.666], [3.447, 0.871, 9.004], [8.451, 1.796, 12.273], [0.77, 9.863, 10.149], [6.02, 2.797, 11.955], [9.511, 6.342, 12.641], [7.42, 2.819, 6.823], [1.883, 1.278, 8.821], [4.728, 4.474, 13.614], [0.444, 3.66, 6.013], [4.423, 2.023, 8.44], [1.805, 4.212, 6.745], [0.62, 0.262, 8.821], [7.348, 9.928, 12.75], [3.784, 10.035, 8.143], [9.432, 7.019, 6.522], [6.34, 7.835, 6.989], [4.713, 10.28, 12.641], [9.739, 4.975, 10.128], [6.605, 7.337, 10.094], [1.941, 5.746, 12.616], [8.34, 2.939, 5.415], [7.462, 1.465, 7.756], [9.031, 9.008, 16.225], [3.787, 0.638, 10.524], [4.603, 3.495, 12.291], [8.842, 5.668, 11.291], [4.304, 3.969, 15.167], [3.541, 6.37, 7.168], [8.438, 3.956, 7.499], [8.013, 0.093, 10.313], [2.795, 9.296, 5.845], [7.562, 2.944, 11.538], [5.598, 9.187, 6.425], [9.91, 10.041, 12.291], [0.24, 7.899, 5.978], [0.914, 9.726, 11.749], [7.734, 3.019, 22.567], [3.742, 3.095, 19.053], [2.27, 6.45, 20.472], [3.936, 8.467, 17.223], [7.733, 10.02, 22.567], [3.895, 1.265, 23.064], [10.226, 4.282, 17.057], [1.229, 6.514, 24.159], [7.777, 1.267, 24.524], [10.261, 6.516, 22.765], [10.26, 3.016, 22.767], [7.458, 2.997, 20.43], [2.524, 4.765, 24.535], [1.23, 3.014, 24.16], [1.1, 8.224, 20.852], [1.119, 1.33, 20.785], [8.842, 1.074, 20.753], [7.777, 4.766, 24.522], [6.484, 3.014, 24.154], [3.606, 8.273, 20.808], [9.147, 4.765, 23.052], [2.3, 3.099, 20.496], [4.85, 4.778, 18.732], [7.355, 9.886, 20.424], [0.083, 1.264, 24.58], [3.613, 4.801, 20.95], [6.184, 6.698, 18.628], [5.337, 1.264, 24.585], [2.725, 4.236, 15.158], [7.117, 0.675, 16.221], [1.23, 10.014, 24.16], [0.083, 4.766, 24.581], [2.483, 6.518, 22.578], [8.291, 9.094, 18.677], [10.23, 4.745, 19.083], [8.848, 4.918, 20.852], [4.798, 1.248, 19.346], [10.26, 10.014, 22.768], [9.504, 1.392, 14.917], [3.605, 1.264, 20.97], [5.008, 10.014, 22.772], [6.484, 6.513, 24.153], [2.524, 1.268, 24.536], [5.336, 8.263, 24.585], [4.806, 8.165, 19.158], [9.147, 1.265, 23.052], [0.435, 9.994, 19.122], [2.482, 3.019, 22.577], [7.734, 6.518, 22.567], [7.449, 6.46, 20.365], [3.63, 6.358, 18.919], [2.525, 8.267, 24.534], [3.896, 8.264, 23.062], [8.855, 8.195, 20.949], [10.164, 8.175, 19.428], [5.337, 4.764, 24.585], [7.776, 8.266, 24.521], [8.89, 3.118, 19.121], [2.042, 10.048, 20.556], [10.202, 1.451, 19.251], [0.082, 8.263, 24.582], [5.008, 3.014, 22.772], [0.845, 6.439, 15.01], [6.484, 10.013, 24.154], [9.148, 8.264, 23.051], [8.787, 6.566, 18.678], [6.348, 1.284, 20.689], [6.302, 8.147, 20.726], [5.008, 6.514, 22.77], [3.895, 4.764, 23.063], [2.482, 10.02, 22.578], [6.306, 4.688, 20.228], [6.23, 2.665, 18.499], [3.576, 6.815, 14.878], [8.893, 0.248, 16.099], [3.2, 10.319, 16.889], [9.719, 5.915, 14.474], [3.228, 10.241, 18.931], [7.624, 3.377, 16.128], [6.153, 2.181, 16.562], [1.561, 0.245, 16.589], [7.956, 7.782, 17.136], [2.321, 5.712, 14.311], [9.422, 2.976, 15.968], [4.477, 1.225, 17.248], [9.776, 4.085, 14.38], [1.493, 8.249, 12.069], [8.484, 6.453, 15.804], [9.498, 1.356, 17.35], [4.685, 8.168, 15.302], [1.082, 4.777, 20.674], [6.343, 8.126, 16.374], [5.721, 8.172, 13.702], [0.814, 6.573, 18.93], [0.941, 3.023, 18.946], [5.006, 2.473, 15.093], [5.812, 9.963, 19.035], [3.837, 9.801, 15.095]]}, "structure_after_r2SCAN": {"cell_angstrom": [10.5, 10.5, 30.0], "elements": "O O O O O O Si O Si Si Si O O O O O Si Si Si O O O O O O Si Si Si O O O Si O O O O Si O O O O Si O O O O Si Si O O Si Si O O Si O O O O O Si Si Si Si O O O Si O O O Si O O Hf O O Hf O Hf O O O Hf O Hf O O O O Hf O Hf Hf Hf Hf O O O O O O Hf O O O Hf O Hf O O O O Hf O O Hf Hf O O O Hf O O Hf O Hf O O O Hf Hf O O O Hf Hf O O O O Hf O O O O Al Nb Nb O O Nb O Nb Al Nb O O O O O Nb O O O O O O O O", "tags": "10111001101101000101001001100010000101111001000010001111001111100101010121112212222122111221211121121122211112112222121221122112211122122111222111111111111111111111111111", "positions_angstrom": [[7.8, 2.672, 9.933], [5.072, 6.774, 6.713], [5.761, 5.961, 10.074], [7.843, 4.422, 11.857], [4.718, 3.936, 16.519], [7.881, 7.636, 6.375], [1.552, 8.604, 6.718], [5.892, 8.494, 10.989], [4.202, 5.571, 10.028], [4.148, 9.952, 6.55], [8.415, 0.156, 11.911], [3.44, 6.766, 10.828], [2.979, 3.093, 6.62], [3.486, 2.204, 12.474], [3.766, 5.393, 8.442], [9.77, 1.144, 8.807], [4.413, 2.364, 6.851], [5.843, 9.179, 12.455], [8.202, 1.289, 9.211], [4.044, 4.212, 10.895], [1.189, 4.68, 8.202], [5.832, 3.13, 6.543], [1.953, 0.149, 12.383], [2.469, 7.542, 7.582], [9.342, 5.638, 5.654], [1.917, 6.766, 11.421], [3.458, 0.646, 12.066], [9.357, 4.074, 6.101], [6.7, 7.83, 8.567], [0.802, 9.751, 7.581], [1.084, 6.626, 10.05], [0.252, 5.694, 9.063], [4.373, 0.968, 6.003], [9.897, 6.681, 8.062], [2.63, 5.498, 6.119], [8.023, 6.928, 10.708], [3.447, 0.871, 9.004], [8.379, 1.751, 12.263], [0.769, 9.828, 10.126], [5.956, 2.654, 11.839], [9.443, 6.154, 12.691], [7.42, 2.819, 6.823], [1.883, 1.278, 8.821], [4.729, 4.223, 13.59], [0.444, 3.66, 6.013], [4.423, 2.023, 8.44], [1.805, 4.212, 6.745], [0.62, 0.262, 8.821], [7.29, 9.853, 12.746], [3.784, 10.035, 8.143], [9.432, 7.019, 6.522], [6.34, 7.835, 6.989], [4.673, 10.27, 12.671], [9.727, 4.982, 10.133], [6.587, 7.344, 10.092], [1.791, 5.592, 12.506], [8.34, 2.939, 5.415], [7.462, 1.465, 7.756], [8.696, 8.433, 16.079], [3.781, 0.528, 10.502], [4.559, 3.381, 12.189], [8.777, 5.619, 11.281], [4.127, 3.571, 15.009], [3.541, 6.37, 7.168], [8.438, 3.956, 7.499], [7.969, 0.091, 10.302], [2.795, 9.296, 5.845], [7.503, 2.888, 11.499], [5.598, 9.187, 6.425], [9.85, 9.977, 12.227], [0.24, 7.899, 5.978], [0.86, 9.65, 11.722], [7.359, 2.433, 22.362], [3.418, 2.531, 18.858], [1.931, 5.887, 20.261], [3.626, 8.004, 17.004], [7.358, 9.434, 22.363], [3.52, 0.679, 22.86], [9.855, 3.699, 16.87], [0.855, 5.928, 23.955], [7.402, 0.681, 24.32], [9.887, 5.93, 22.561], [9.886, 2.43, 22.563], [7.115, 2.416, 20.23], [2.149, 4.179, 24.331], [0.855, 2.428, 23.955], [0.747, 7.649, 20.662], [0.757, 0.765, 20.586], [8.478, 0.484, 20.534], [7.402, 4.18, 24.318], [6.109, 2.428, 23.949], [3.25, 7.718, 20.578], [8.772, 4.179, 22.847], [1.948, 2.518, 20.286], [4.517, 4.214, 18.584], [6.994, 9.327, 20.23], [-0.291, 0.679, 24.376], [3.267, 4.23, 20.732], [5.901, 6.169, 18.418], [4.963, 0.678, 24.381], [2.55, 3.821, 14.907], [6.757, 0.088, 16.006], [0.855, 9.428, 23.956], [-0.292, 4.18, 24.377], [2.109, 5.932, 22.374], [7.941, 8.527, 18.509], [9.89, 4.174, 18.894], [8.495, 4.344, 20.667], [4.454, 0.686, 19.137], [9.885, 9.428, 22.564], [9.186, 0.78, 14.724], [3.249, 0.681, 20.761], [4.633, 9.428, 22.568], [6.109, 5.927, 23.949], [2.15, 0.682, 24.332], [4.962, 7.677, 24.38], [4.481, 7.607, 18.938], [8.772, 0.679, 22.848], [0.096, 9.42, 18.925], [2.107, 2.433, 22.372], [7.36, 5.932, 22.362], [7.12, 5.902, 20.183], [3.319, 5.811, 18.718], [2.15, 7.681, 24.329], [3.522, 7.678, 22.858], [8.507, 7.61, 20.749], [9.839, 7.603, 19.239], [4.962, 4.178, 24.38], [7.401, 7.68, 24.317], [8.576, 2.545, 18.962], [1.691, 9.486, 20.348], [9.86, 0.883, 19.033], [-0.292, 7.677, 24.377], [4.633, 2.428, 22.568], [0.635, 5.91, 15.031], [6.109, 9.427, 23.95], [8.773, 7.678, 22.847], [8.473, 5.987, 18.516], [5.978, 0.724, 20.503], [5.942, 7.582, 20.525], [4.634, 5.928, 22.566], [3.52, 4.178, 22.859], [2.107, 9.435, 22.373], [5.977, 4.125, 20.028], [5.936, 2.082, 18.297], [3.409, 6.402, 14.676], [8.536, -0.328, 15.924], [2.815, 9.831, 16.684], [9.507, 5.432, 14.439], [2.865, 9.728, 18.714], [7.344, 2.762, 15.838], [5.841, 1.626, 16.359], [1.16, -0.276, 16.412], [7.606, 7.209, 16.999], [2.102, 5.343, 14.189], [9.148, 2.41, 15.686], [4.147, 0.703, 17.02], [9.563, 3.608, 14.174], [1.416, 8.169, 12.077], [8.174, 5.879, 15.69], [9.13, 0.804, 17.148], [4.431, 7.808, 15.098], [0.74, 4.203, 20.472], [6.019, 7.614, 16.217], [5.556, 8.039, 13.574], [0.499, 6.004, 18.725], [0.615, 2.446, 18.727], [4.73, 2.034, 14.895], [5.468, 9.411, 18.828], [3.445, 9.369, 14.891]]}, "run_times": ["melt and quench of 2 cells with the learned potential PET-MAD, 64 runs (170 atoms): 2,141 to 6,332 s each on 4 vCPUs (AMD EPYC, Intel Xeon).", "r²SCAN relaxation, 128 runs (170 atoms): 119 to 1,205 s each on 16 vCPUs (AMD EPYC, Intel Xeon).", "HSE06 single point, 4 runs (170 atoms): 407 to 812 s each on 16 vCPUs (AMD EPYC)."]}